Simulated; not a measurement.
{"fragment": "SiH3SiH2", "formula": "Si2H5", "covered_by": "F*, 12 in the cell, or 12.3 a nm²", "face": "CsCl-type RuSi(110)", "about": "Part of a network of reactions for the thermal atomic layer deposition of RuSi on itself. The slab was cut from the crystal at rev-vdW-DF2's lattice (a = 2.931 Å), and is 6.3 Å thick, with its lowest 50% of atoms held and Ru and Si outermost. In rev-vdW-DF2 it had the lowest surface energy of 8 endings of 5 low-index faces that aren't polar, each in its smallest cell, at chemical potentials midway between those of the film's equilibria with its two neighbouring solids. In rev-vdW-DF2's tests of this slab with Cl, CO and an adatom, a finer k-mesh than the energies' moved an energy of adsorption by up to 0.03 eV (1.5%), a wider cell (where the site was the same) by 0.02 eV (1.1%), and more held layers by 0.04 eV (2.2%), where the percentages are of those energies' mean size. The film is taken to be this form of the crystal, though it may grow in another, or be amorphous.", "method": "Plane-wave PAW DFT in our DFT code. rev-vdW-DF2 made the structures and vibrations, from starts that learned potentials proposed, and r²SCAN+rVV10, optB88-vdW and RPBE are single points on those structures. optB88-vdW is close kin to rev-vdW-DF2, so their agreement shows little. RPBE has no dispersion, so it binds large fragments too weakly, to the slab and to each other. A star marks what is adsorbed. Energies are electronic, with no zero-point energy unless they say so. PET-MAD ran with D3 dispersion. The slab is Ru32Si32, with its lowest 32 atoms held, in a cell of 0.97 nm² by 22.5 Å, with a dipole correction. Its k-mesh is 2×2 shifted for structures and 3×3 for energies, which are extrapolated from a Gaussian smearing of 0.2 eV. Each energy had a search for lower electronic states. rev-vdW-DF2's also tested for a magnet, and the other methods have spin only where it found one. In a bond or a structure the slab's atoms are marked (s) and the layer's (l), and z is from the slab's highest atom under the layer alone. Atoms count as bonded within 1.22 times the sum of their covalent radii plus 0.1 Å, and hollows of different stacking aren't told apart. Wavenumbers are with the slab held still, so by the reduced mass the stretch of a bond to one of its atoms is too low, by up to about half where that atom is much the lighter. The layer is held still too, so the stretch of a heavy atom's bond to one of its light atoms can be several times too low. The layer's copies are spectators, and whatever the equation names is added to them. Every structure has that same count, which stay whole on the slab but are arranged anew, and its energy is taken against the layer alone, as its own search arranged it, which needn't be the lowest way. What is added can squeeze the spectators into the rest of a small cell, which can cost more than on a wide face at this coverage. Only a metal atom that is added, bare or in a complex, may bond to spectators, and not if one of its ligands is their like. Any other bond to one counts as another species, and so as another step. Whether such a layer would form, or last at a process's temperature, isn't tested here.", "the_layer_alone_in_rev-vdW-DF2": {"copies_by_their_bonds": {"F to 1 Si": 10, "F to 1 Ru and 1 Si": 2}, "it_rebuilds_the_face": "It moves atoms of the slab by up to about 1.7 Å."}, "known_errors": ["Against 9 binding energies of H, O and small molecules on Ru, Rh and Ir, derived from measurements, the mean absolute error was 0.33 eV (29% of the mean size) in rev-vdW-DF2, 0.49 (43%) in r²SCAN+rVV10, 0.33 (29%) in optB88-vdW and 0.29 (25%) in RPBE. In rev-vdW-DF2, all of them were too strong. RPBE's error is mostly that of NH₃ and two alkanes, which it binds too weakly or not at all. In rev-vdW-DF2, 7 differences between them of over 0.2 eV (0.61 on average) were 25% off, and 100% had the right sign. So rev-vdW-DF2 missed our pass mark (0.2 eV and 25%, with differences under 50% off and 85% right in sign). Trends between faces are barely tested. No measured case had a halogen, a precursor or a large ligand, or was on Mo or a compound.", "That check is of clean faces. Among spectators only two values were checked, water's binding among O on Ru and CO's barrier to burning among O on Rh (with 0.44 of a layer, against the measured 0.5), and the mean absolute error was 0.18 eV (20% of the mean size) in rev-vdW-DF2, 0.33 (37%) in r²SCAN+rVV10, 0.18 (21%) in optB88-vdW and 0.27 (30%) in RPBE. These are too few for a pass.", "A lower arrangement may exist. A fragment that is no step's reactant has seldom had such a start.", "Of 161 random states and tops on covered faces, a search twice as long from another seed found one lower by over 0.1 eV for 29 (18%), by 1.12 eV at most, and only a higher one for 25. It found one for 1 of the 2 that had none.", "In 14 random cases with no spin in the narrower cells, VASP's r²SCAN+rVV10 gave the saddles' heights over their two ends within 0.008 eV of this program's on average (1.0% of their mean size), and 0.04 eV at worst."], "search": "The learned potential PET-MAD relaxed 128 starts, and then 96 changes to the lowest. One more had DFT's state on the clean face, held while the spectators settled. Some were set aside, as a spectator rose out of contact with the slab (40 starts); it bonded to a spectator (25 starts); one of the slab's atoms left its site (18 starts); it broke up (11 starts). Another learned potential relaxed the lowest again. DFT relaxed 6 of the proposed structures.", "reaction": "2 SiH4(g) → SiH3SiH2* + 1.5 H2(g)", "its_energy_eV": {"covered": {"r²SCAN+rVV10": -1.03, "optB88-vdW": -0.12, "RPBE": 1.24, "signs": "differ, but only by RPBE's"}, "clean": {"rev-vdW-DF2": -2.38, "r²SCAN+rVV10": -2.55, "optB88-vdW": -2.12, "RPBE": -1.42}}, "rise_from_the_clean_face_eV": {"rev-vdW-DF2": 1.83, "r²SCAN+rVV10": 1.52, "optB88-vdW": 2.0, "RPBE": 2.66, "range": "1.14 eV, 57% of their mean size (0.48 eV without RPBE)", "signs": "agree"}, "in_rev-vdW-DF2": {"bonded": "Si to 2 Ru and 1 Si (×2); H to 1 Ru", "bonded_on_the_clean_face": "Si to 2 Ru and 2 Si; Si to 2 Ru; H to 1 Ru", "bonds_to_the_slab_Å": {"Si1–Ru(s)": [2.43, 2.56], "Si1–Si(s)": [2.89], "Si4–Ru(s)": [2.51, 2.6], "Si4–Si(s)": [2.89], "H7–Ru(s)": [1.74]}, "own_bonds_Å": {"Si1–H2": 1.48, "Si1–H3": 1.49, "Si1–Si4": 2.84, "Si4–H5": 1.48, "Si4–H6": 1.48, "Si4–H7": 1.69}, "bader_charge_e": 0.72, "bader_charges_e": {"Si1": 1.66, "H2": -0.6, "H3": -0.6, "Si4": 1.88, "H5": -0.6, "H6": -0.59, "H7": -0.42}, "work_function_eV": {"the_layer_alone": 7.04, "with_it": 6.41}, "wavenumbers_cm-1": "152 202 222 233 272 312 387 494 590 619 642 666 715 995 1015 1206 1547 2186 2199 2208 2217", "to_the_nearest_spectators_Å": ["H7–F(l) 2.31", "H5–F(l) 2.63", "H7–F(l) 2.71"], "structure_Å": "Si1 0.00 0.00 0.75; H2 -1.03 0.60 1.63; H3 0.96 -0.67 1.66; Si4 -1.64 -2.32 0.78; H5 -0.69 -3.17 1.54; H6 -2.50 -1.69 1.81; H7 -2.70 -3.55 0.30; Si(s) 1.68 -1.16 -1.30; Ru(s) 0.95 1.17 -1.32; Ru(s) -0.96 -1.01 -1.24; Si(s) -3.48 -0.97 -0.99; Ru(s) -2.66 -3.26 -1.42; F(l) -2.14 -5.75 0.67; F(l) 0.17 -5.66 1.68; F(l) -5.41 -3.44 0.41"}, "doubts": ["Some of these results are doubtful; see the notes after them."], "notes_on_the_results": {"doubts": ["SiH3SiH2*, with the layer, moves an atom of the slab by about 2.19 Å, so it doesn't simply lie on the face as that was cut.", "SiH3SiH2* has a pose 0.89 eV lower in rev-vdW-DF2 that counts as broken, though its Si–H distance is only 2.17 Å, so its energy depends on where a bond is taken to end.", "In rev-vdW-DF2 5 of 6 starts of SiH3SiH2* didn't stay as they were. The lowest of those became SiH2SiH2* + H*, 0.89 eV below the given state, which may be short-lived.", "SiH3SiH2* on the clean face is 0.63 eV higher in rev-vdW-DF2 in the lowest pose found with no bond past the usual limit.", "In rev-vdW-DF2 1 of 6 starts of SiH3SiH2* on the clean face didn't stay as they were. The lowest of those became SiH2SiH2* + H*, 0.37 eV above the given state, which may be short-lived."]}, "run_times": ["a search for a fragment's layers with the learned potential PET-MAD (84 atoms): 1,757 s on 16 vCPUs (AMD EPYC).", "anneals by molecular dynamics, and relaxations with a learned potential, and not DFT (76 atoms): 115 s on one shared H100.", "relaxations with a learned potential, and not DFT, 2 runs (76 to 83 atoms): 2 to 3 s each on one shared H100.", "rev-vdW-DF2 relaxation of a slab in our DFT code, 11 runs (76 to 83 atoms): 64 to 510 s each on 16 vCPUs (AMD EPYC, Intel Xeon).", "rev-vdW-DF2 single point on a slab in our DFT code, with a search for lower electronic states, 5 runs (76 to 83 atoms): 27 to 343 s each on 16 vCPUs (AMD EPYC, Intel Xeon).", "a search for a fragment's poses with the learned potential PET-MAD (71 atoms): 102 s on 16 vCPUs (AMD EPYC).", "a search for a fragment's poses among spectators with the learned potential PET-MAD (83 atoms): 1,033 s on 16 vCPUs (Intel Xeon).", "a search for spectators' places around a held fragment with the learned potential PET-MAD (83 atoms): 396 s on 16 vCPUs (Intel Xeon).", "r²SCAN+rVV10 single point on a slab in our DFT code, with a search for lower electronic states, 3 runs (76 to 83 atoms): 110 to 138 s each on 16 vCPUs (AMD EPYC, Intel Xeon).", "optB88-vdW single point on a slab in our DFT code, with a search for lower electronic states, 3 runs (76 to 83 atoms): 35 to 61 s each on 16 vCPUs (AMD EPYC, Intel Xeon).", "RPBE single point on a slab in our DFT code, with a search for lower electronic states, 3 runs (76 to 83 atoms): 32 to 48 s each on 16 vCPUs (AMD EPYC, Intel Xeon).", "rev-vdW-DF2 force constants of an adsorbate by finite differences in our DFT code, 2 runs (83 atoms): 122 to 398 s each on 16 vCPUs (AMD EPYC, Intel Xeon)."]}